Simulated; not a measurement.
{"subject": "Segregation of Ni in place of Co to the Σ11 (113)[1-10] symmetric tilt boundary of CoSi2 (fluorite)", "series": ["Guests in place of Co at the Σ11 (113)[1-10] symmetric tilt boundary of CoSi2 (fluorite), in which the guest changes", "Ni in place of Co at the grain boundaries of CoSi2 (fluorite), in which the boundary changes"], "method": "Plane-wave PAW r²SCAN, at a cutoff of 510 eV, with no spin–orbit coupling, zero-point energy or entropy. The periodic cell has 180 sites and one guest for every 0.94 nm² of the boundary, 8.4 Å from its images. Its size is fixed, and its second boundary, whose atoms are held, is 12.1 Å away. The learned potential PET-MAD proposed forms at the boundary from 65 starts. r²SCAN relaxed 14 of those forms, mostly the likeliest to be lowest. The perfect crystal, in a cell of 96 sites, was searched likewise. Throughout, the perfect crystal included, the guest replaces one Co atom. It may prefer another sort of site, which isn't compared here. A guest beside a vacancy wasn't tried, and a large one may lie lower there. Relaxations ran to 0.015 eV/Å, looser than the program's default, on 4 k-points with a Gaussian smearing of 0.25 eV. Each energy is a single point on 25 k-points, at a smearing of 0.15 eV, with a search for lower electronic states, extrapolated to no smearing. In those the program solves a few k-points and interpolates to the rest, which isn't its default, and the search's trials take a coarser mesh. The other cells' meshes are about as dense. The other methods are such single points on r²SCAN's lowest structures, scaled to their own volume of CoSi2: PBEsol (390 eV, lengths × 0.9993) and RPBE (390 eV, lengths × 1.0144). Neighbours are an element's atoms up to 1.25 times as far as its nearest. A Bader charge is left out where the program warned that the basins are ill-defined. A segregation energy is a form's energy less that of the guest's lowest form in the perfect crystal, so a negative one means that the boundary binds it. Whether the guest would dissolve or precipitate isn't tested.", "known_errors": "In our tests on 6 cases in conducting compounds, twice the area moved the lowest segregation energy by 0.03 eV on average (3% of the mean size, and at most 0.05 eV), and the change in the work of separation by 0.02 eV on average (2% of the mean size, and at most 0.03 eV). Harder searches on other potentials found a form over 0.05 eV lower, in the bulk or at the boundary, in 1 of 20 random cases, and on the faces in 1 of 20. The wider cells were of NiAl, RuAl and TiN, the searches were in those, ZrN and TaN, and neither had a silicide or an antisite. ", "lab_check": "Too few measurements could be compared to pass or fail our segregation energies in conducting compounds. Against the only one, a loosely measured free energy in NiAl, r²SCAN bound the guest too strongly, by 438% of the measured size.", "clean_boundary": {"method": "r²SCAN", "crystal": "fluorite", "sigma": 11, "disorientation_deg": 50.48, "energy_J_m2": 1.024, "excess_volume_A": 0.06, "work_of_separation_J_m2": 3.26, "roomiest_hole_radius_A": 2.29, "roomiest_hole_radius_in_the_bulk_A": 2.3, "repeat_in_coincidence_cells": 2, "found_by": "A search of 2,272 trials on interatomic potentials, ranked by the learned PET-MAD, varied the grains' slide, the boundary's number of atoms and its repeat, at the crystal's composition. r²SCAN relaxed the lowest candidates, and this is the lowest of those that ended soundly, or the simplest that ties with it."}, "in_the_perfect_crystal": [{"form": "in place of Co", "r²SCAN": {"site_without_the_guest": {"neighbours": "8 Si at a mean 2.30 Å", "Voronoi_volume_A3": 10.6}, "guest_to_neighbours_A": {"Si": [2.32, 2.32, 2.33, 2.33, 2.33, 2.33, 2.33, 2.33]}, "guest_Voronoi_volume_A3": 10.9, "largest_move_of_the_host_A": 0.03, "guest_Bader_charge_e": -1.14}}], "at_the_boundary": [{"form": "in place of Co, 3.6 Å from the plane", "such_places_per_nm2": 2.13, "r²SCAN": {"site_without_the_guest": {"neighbours": "8 Si at a mean 2.33 Å and 1 Co at a mean 2.54 Å", "Voronoi_volume_A3": 10.6}, "guest_to_neighbours_A": {"Si": [2.33, 2.33, 2.34, 2.34, 2.36, 2.38, 2.4, 2.43], "Co": [2.52]}, "guest_Voronoi_volume_A3": 11.1, "largest_move_of_the_host_A": 0.06, "guest_Bader_charge_e": -0.93, "segregation_energy_eV": 0.12}}, {"form": "in place of Co, 3.5 Å from the plane", "such_places_per_nm2": 2.13, "r²SCAN": {"site_without_the_guest": {"neighbours": "8 Si at a mean 2.31 Å", "Voronoi_volume_A3": 10.7}, "guest_to_neighbours_A": {"Si": [2.29, 2.31, 2.33, 2.34, 2.35, 2.35, 2.36, 2.38]}, "guest_Voronoi_volume_A3": 11.1, "largest_move_of_the_host_A": 0.05, "guest_Bader_charge_e": -1.03, "segregation_energy_eV": 0.14}}, {"form": "in place of Co, 3.5 Å from the plane", "such_places_per_nm2": 2.13, "r²SCAN": {"site_without_the_guest": {"neighbours": "8 Si at a mean 2.31 Å", "Voronoi_volume_A3": 10.8}, "guest_to_neighbours_A": {"Si": [2.31, 2.31, 2.32, 2.33, 2.34, 2.36, 2.36, 2.4]}, "guest_Voronoi_volume_A3": 11.2, "largest_move_of_the_host_A": 0.05, "guest_Bader_charge_e": -0.99, "segregation_energy_eV": 0.14}}, {"form": "in place of Co, 3.6 Å from the plane", "such_places_per_nm2": 2.13, "r²SCAN": {"site_without_the_guest": {"neighbours": "8 Si at a mean 2.30 Å", "Voronoi_volume_A3": 10.6}, "guest_to_neighbours_A": {"Si": [2.26, 2.26, 2.32, 2.33, 2.35, 2.35, 2.35, 2.38]}, "guest_Voronoi_volume_A3": 10.9, "largest_move_of_the_host_A": 0.04, "guest_Bader_charge_e": -1.05, "segregation_energy_eV": 0.19}}, {"form": "in place of Co, 1.3 Å from the plane", "such_places_per_nm2": 2.13, "r²SCAN": {"site_without_the_guest": {"neighbours": "7 Si at a mean 2.35 Å and 5 Co at a mean 2.65 Å", "Voronoi_volume_A3": 10.9}, "guest_to_neighbours_A": {"Si": [2.31, 2.34, 2.35, 2.38, 2.39, 2.45, 2.47], "Co": [2.57, 2.63, 2.67, 2.71, 2.73]}, "guest_Voronoi_volume_A3": 11.3, "largest_move_of_the_host_A": 0.09, "segregation_energy_eV": 0.24}}, {"form": "in place of Co, on the plane", "such_places_per_nm2": 2.13, "r²SCAN": {"site_without_the_guest": {"neighbours": "9 Si at a mean 2.47 Å and 1 Co at a mean 2.73 Å", "Voronoi_volume_A3": 12.2}, "guest_to_neighbours_A": {"Si": [2.4, 2.42, 2.45, 2.48, 2.5, 2.54, 2.58, 2.6, 2.63], "Co": [2.7]}, "guest_Voronoi_volume_A3": 12.8, "largest_move_of_the_host_A": 0.06, "segregation_energy_eV": 0.27}}, {"form": "in place of Co, on the plane (the roomiest site)", "such_places_per_nm2": 2.13, "r²SCAN": {"site_without_the_guest": {"neighbours": "9 Si at a mean 2.48 Å and 1 Co at a mean 2.73 Å", "Voronoi_volume_A3": 12.2}, "guest_to_neighbours_A": {"Si": [2.43, 2.44, 2.45, 2.48, 2.48, 2.48, 2.56, 2.63, 2.67], "Co": [2.71]}, "guest_Voronoi_volume_A3": 12.7, "largest_move_of_the_host_A": 0.06, "segregation_energy_eV": 0.31}}, {"form": "in place of Co, 2.1 Å from the plane (the tightest site)", "such_places_per_nm2": 2.13, "r²SCAN": {"site_without_the_guest": {"neighbours": "8 Si at a mean 2.30 Å and 1 Co at a mean 2.62 Å", "Voronoi_volume_A3": 10.3}, "guest_to_neighbours_A": {"Si": [2.23, 2.25, 2.35, 2.35, 2.36, 2.36, 2.37, 2.38], "Co": [2.6]}, "guest_Voronoi_volume_A3": 10.7, "largest_move_of_the_host_A": 0.06, "segregation_energy_eV": 0.37}}], "lowest_form": {"segregation_energy_eV": {"r²SCAN": 0.12, "PBEsol": 0.1, "RPBE": 0.09}, "agreement": "The methods agree on the sign. In r²SCAN, PBEsol and RPBE the guest prefers the bulk. They span 0.03 eV, or 25% of the largest."}, "cohesion": {"method": "The cell is parted at the weakest cut that was found for the clean boundary (others may be as weak) by 13 Å of vacuum, with a dipole correction, and relaxed. The change in the work of separation is the guest's energy on the faces less that in its lowest form at the boundary (Rice and Wang's measure), so a positive one strengthens it and a negative one embrittles it. This is ideal brittle parting, with no plasticity, and it matters only as far as the guest gathers there. r²SCAN relaxed 6 of the potential's forms on the faces.", "lab_check": "Too few measurements could be compared to pass or fail our changes to cohesion in conducting compounds. r²SCAN had the right sign for 0 of 2 guests that mechanical tests find to strengthen NiAl's boundaries, or for 2 of 2 with the guest left where the cut finds it. No other compound was checked.", "doubts": ["Some of these results are doubtful; see the notes after them."], "with_the_guest_in_its_lowest_form_on_or_just_under_either_face": {"form": "in place of Co, 0.4 Å beneath the outermost plane of a face that ends in Co and Si, though open to the vacuum", "r²SCAN": {"site_without_the_guest": {"neighbours": "5 Si at a mean 2.28 Å"}, "guest_to_neighbours_A": {"Si": [2.26, 2.27, 2.3, 2.32, 2.35]}, "largest_move_of_the_host_A": 0.14, "guest_Bader_charge_e": -0.61, "change_in_work_function_eV": 0.04, "segregation_energy_eV": -0.29}, "change_in_work_of_separation_eV_per_guest": {"r²SCAN": -0.42, "PBEsol": -0.43, "RPBE": -0.4}, "at_this_coverage": {"r²SCAN": {"J_m2": -0.07, "percent_of_the_clean_work": -2.2}}, "agreement": "The methods agree on the sign. In r²SCAN, PBEsol and RPBE it lowers the work of separation of the boundary. They span 0.03 eV, or 7% of the largest."}, "with_the_guest_left_where_that_cut_finds_it": "That cut misses the guest, which stays 3.5 Å under a face.", "notes_on_the_results": {"doubts": ["In r²SCAN, on the faces, the cell without the guest is magnetic, which may be an artefact.", "So its faces are metastable, and the value of a guest that disturbs them is unsure by up to about 0.6 eV."]}}, "structure": {"about": "The lowest form at the boundary, relaxed in r²SCAN, in Å, from the guest outwards. The boundary is normal to z.", "cell": [[9.397, 6.233, 0.0], [-5.638, 6.233, 0.0], [0.0, 0.0, 24.167]], "atoms": "Ni 0.00 0.00 0.00; Si -0.02 1.11 2.05; Si 0.00 2.26 -0.56; Si -1.90 0.56 -1.25; Si 1.89 0.56 -1.26; Si 0.00 -2.36 0.18; Si 0.00 -1.15 -2.08; Si -1.98 -0.58 1.23; Si 1.99 -0.60 1.25; Co 0.00 -1.16 2.23; Co 0.03 3.36 1.49; Co -1.85 -2.85 1.50; Co 3.74 0.00 0.02; Co -3.75 0.00 0.01; Co 1.85 -2.91 1.52; Co -1.88 -0.55 -3.23; Co 1.87 -0.56 -3.24; Co -1.88 2.81 -1.73; Co 1.88 2.79 -1.77; Co 0.00 -3.44 -1.77; Co -1.82 0.46 3.51; Co 1.82 0.40 3.56; Si 1.89 2.60 2.46; Si -1.88 2.76 2.46; Si 1.89 3.91 0.18; Si -0.01 -3.64 2.46; Si 3.75 -2.29 0.24; Si 3.75 2.24 -0.54; Si -3.77 2.24 -0.54; Si -3.77 -2.29 0.24; Si -3.76 0.97 2.12; Si 3.76 -1.13 -2.06; Si -3.77 -1.13 -2.06; Si 3.78 0.97 2.12; Si 0.00 0.01 -4.45; Si -1.88 -4.00 -0.55; Si -1.76 -1.94 3.62; Si 1.74 -1.97 3.62; Si -0.01 3.38 -2.95; Si -1.89 -2.86 -2.95; Si 1.88 -2.87 -2.95; Si -1.89 1.71 -3.76; Si 1.88 1.69 -3.78; Si -0.01 0.91 5.08; Co 3.74 3.33 1.51; Co -3.76 -3.43 -1.73; Co -0.01 2.26 -5.02; Si 0.12 4.30 3.62; Si 1.86 2.51 4.72; Si -1.87 2.57 4.69; Si -3.75 -3.47 2.46; Si 5.56 -0.58 1.18; Si -5.56 -0.59 1.20; Si -1.89 -1.69 -5.21; Si 5.64 0.55 -1.24; Si 1.89 -1.70 -5.22; Si -5.65 0.54 -1.25; Si 1.88 5.10 -2.07; Si 3.75 0.01 -4.44; Si -3.76 0.01 -4.44; Si -1.91 -5.13 1.99; Si 3.76 3.37 -2.95; Co 1.88 5.05 2.27; Si 0.00 -4.54 -3.78; Si -0.02 -3.72 4.72; Si 1.88 -0.74 5.87; Si -1.89 -0.71 5.88; Si -3.76 0.85 4.97; Si 3.77 0.85 4.97; Co 1.88 6.22 0.01; Co 0.01 3.25 5.64; Co 5.63 -0.55 -3.24; Co -5.64 -0.56 -3.25; Co -0.01 -1.14 -6.44; Co -1.87 -2.98 5.64; Co 1.87 -3.05 5.62; Co -1.88 -3.97 -5.02; Si 3.63 4.27 3.62; Co -3.76 2.26 -5.05; Co 3.76 2.26 -5.05; Co 5.71 0.46 3.51; Co -5.71 0.41 3.56; Si -0.01 4.54 -5.21; Si 5.63 1.71 -3.76; Si -3.75 -3.66 4.69; Co 0.00 -0.15 7.07; Si 1.88 2.81 -6.21; Si -1.88 2.85 -6.21; Si 0.00 -3.42 -6.21; Si 0.01 1.20 -7.01; Si 0.01 -2.43 6.88; Co 3.75 3.18 5.62; Co -3.75 -1.08 -6.47; Co 3.76 -1.08 -6.47; Si -1.89 -5.33 5.08; Si -1.87 -0.40 -7.36; Si 1.86 -0.47 -7.40; Si -5.63 -1.70 -5.22; Si -1.88 -6.23 -4.45; Si 0.00 2.10 7.64; Co 3.75 -0.15 7.04; Co -3.77 -0.15 7.04; Si -3.76 -3.39 -6.21; Si 1.89 3.80 6.88; Si 3.74 1.26 -7.12; Si -3.77 1.26 -7.12; Si 5.63 -0.71 5.88; Si -5.64 -0.74 5.87; Si 3.75 -2.43 6.86; Si -3.77 -2.43 6.86; Co 1.87 5.09 -6.44; Si -1.89 0.41 8.31; Si 1.88 0.40 8.33; Si -0.13 -2.19 -8.46; Si 3.75 2.09 7.64; Si -3.76 2.09 7.64; Si -1.87 -5.03 -7.01; Co -1.82 1.70 -8.52; Si -1.88 -4.13 7.64; Co 1.80 1.64 -8.57; Si 0.00 -1.27 9.14; Si 5.65 -0.40 -7.36; Si -5.66 -0.47 -7.40; Co -1.88 2.66 8.84; Co 1.88 2.66 8.85; Si -3.63 -2.16 -8.46; Co 1.88 6.08 7.07; Si 1.75 4.04 -8.46; Co 0.00 -3.58 8.85; Si 3.88 -2.16 -8.46; Co -0.08 -4.59 -8.57; Si -1.88 -0.49 -9.63; Si 1.87 -0.66 -9.63; Si 3.75 -1.26 9.13; Si -3.77 -1.26 9.13; Si 5.63 0.41 8.31; Si -5.64 0.40 8.33; Si 0.02 1.00 -10.09; Co -3.76 -3.57 8.84; Co -0.01 3.27 -9.81; Co 5.70 1.70 -8.52; Co -1.88 -2.96 -9.81; Co -1.88 -0.69 10.31; Si 0.00 3.24 10.02; Co 1.88 -0.70 10.35; Si 1.88 4.96 9.14; Si -1.88 -3.00 10.02; Si 1.88 -3.00 10.03; Co -0.03 -1.28 -10.58; Si 3.74 1.14 -9.97; Si -3.77 1.14 -9.97; Si -1.88 1.56 10.83; Si 1.87 1.55 10.84; Si 5.63 -0.49 -9.63; Si -5.65 -0.66 -9.63; Si 3.76 3.23 10.03; Co -3.74 -1.23 -10.57; Co 3.78 -1.23 -10.57; Si -1.96 2.69 -10.88; Si 1.95 2.67 -10.90; Si 0.07 -3.56 -10.90; Si -1.86 -5.23 -10.09; Si -0.01 -0.13 11.54; Co 5.63 -0.69 10.31; Si -0.01 -4.68 10.84; Co -5.64 -0.70 10.35; Co 1.85 4.96 -10.58; Si -3.84 -3.54 -10.88; Si 1.88 -1.84 -11.84; Si -3.75 -0.13 11.54; Si 3.76 -0.13 11.54; Si -1.89 -1.80 -11.91; Co 0.00 2.12 -12.07; Si 5.64 1.56 10.83; Si -0.01 4.43 -11.91; Co 3.76 2.10 -12.07; Co -3.76 2.10 -12.07; Co -1.88 -4.12 -12.07; Si 1.87 6.10 11.54; Si -5.64 -1.84 -11.84"}, "run_times": ["relaxations with the learned potential PET-MAD, which propose the guest's sites, 3 runs (96 to 180 atoms): 39 to 235 s each on 16 vCPUs (AMD EPYC, Intel Xeon).", "r²SCAN relaxation, 4 runs (96 to 180 atoms): 70 to 309 s each on 8 vCPUs (AMD EPYC).", "r²SCAN single point, with a search for lower electronic states, in the DFT code (96 atoms): 477 s on 8 vCPUs (AMD EPYC).", "r²SCAN single point, with a search for lower electronic states, in the DFT code, 2 runs (96 to 180 atoms): 26 to 79 s each on one H100.", "PBEsol stresses of the perfect crystal, for its lattice, in the DFT code (3 atoms): 6 s on 16 vCPUs (AMD EPYC).", "PBEsol single point, with a search for lower electronic states, in the DFT code, 2 runs (96 atoms): 176 to 208 s each on 8 vCPUs (AMD EPYC).", "RPBE stresses of the perfect crystal, for its lattice, in the DFT code (3 atoms): 6 s on 16 vCPUs (AMD EPYC).", "RPBE single point, with a search for lower electronic states, in the DFT code, 2 runs (96 atoms): 163 to 229 s each on 8 vCPUs (AMD EPYC).", "r²SCAN relaxation, 7 runs (180 atoms): 13 to 28 s each on one H100.", "r²SCAN relaxation, 19 runs (180 atoms): 13 to 33 s each on one H200.", "r²SCAN single point, with a search for lower electronic states, in the DFT code, 16 runs (180 atoms): 37 to 111 s each on one H200.", "PBEsol single point, with a search for lower electronic states, in the DFT code, 2 runs (180 atoms): 28 to 34 s each on one H100.", "PBEsol single point, with a search for lower electronic states, in the DFT code, 3 runs (180 atoms): 21 to 32 s each on one H200.", "RPBE single point, with a search for lower electronic states, in the DFT code, 4 runs (180 atoms): 23 to 38 s each on one H200.", "RPBE single point, with a search for lower electronic states, in the DFT code (180 atoms): 41 s on one H100."]}